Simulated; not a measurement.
{"material": "Nb₂AlC on InGaP₂(001)", "family": "metallic compounds on III–V and II–VI semiconductors", "design": {"semiconductor": "InGaP2", "face": "(001)", "contact": "Nb2AlC"}, "name": "Nb₂AlC on InGaP₂(001)", "semiconductor": "InGaP2", "semiconductor_face": "(001)", "contact": "Nb2AlC", "contact_structure": "MAX phase", "contact_space_group": "P6_3/mmc", "spin": "none, so any magnetic order is left out", "terminating_element": null, "segregated_element": null, "method": "Periodic cells of alternating semiconductor and contact, each with two interfaces and its own orientation of the contact, which takes the strain. The learned potential PET-MAD chose each cell's endings and arrangement. Our DFT code then relaxed all but the semiconductor's middle in r²SCAN (with that build's own PAW datasets, at 480 eV). That build's own runs of the bulk crystals set its energies and levels against tables of the crystals' lattices, energies of formation and HSE06 band edges. Those tables and the comparison with measurements were made beforehand, with older builds of our DFT code. A barrier joins r²SCAN's Fermi level to the bulk's HSE06 band edges through the electrostatic potential in that middle, with spin–orbit coupling in the valence edge. It and the interface energy are means of the cell's two interfaces. The interface energy is against the bulk semiconductor and the strained contact, whose strain energy is the learned potential's, at the chemical potentials given, which are in the middle of any range that is left free, and against the pure element for any added atoms. That with no reservoir has each cell at the potentials that favour it least, of those that the two crystals allow with the difference between the two mixed elements held as given. A relaxation has settled once its forces are under 0.12 eV/Å and the next step promises under 0.03 eV, or once they are under 0.35 eV/Å and two steps have gained under 0.03 eV.", "check_against_measurements": {"summary": "This method failed its comparison with measurements on such contacts. Against 47 published barriers of cleanly laid contacts on III–V crystals, nearly all pure metals and two on an antimony-covered face, it was 0.30 eV off (root mean square), and 0.19 eV too low on average. The difference between two contacts on one crystal was 0.22 eV off, which is worse than the 0.17 eV of predicting none, though the difference between two semiconductors under one metal did beat that. These compounds, the ordered alloys and interface energies are unchecked. So these values are this method's, and aren't known to be a real contact's.", "properties": {}}, "notes": ["with one cell, the barrier is that of the arrangement found, and another search could give a different one", "every interface is clean and at 0 K; the search lets the outer 3 to 4 Å of each crystal mix, which for a reactive metal can take up most or all of the contact, as that may be only 11 Å thick", "the search is short and can miss the lowest arrangement, and the barriers have no image lowering or band bending", "the k-mesh is shifted to leave out the zone's centre, so states at a band's very edge aren't sampled; a negative barrier means that the Fermi level lies in the band, and its size is rough", "VASP supplied the band edges' small steps from the k-mesh to the true extrema, and the spin–orbit shift", "the two mixed elements' chemical potentials differ as the energies of formation of InP and GaP do, or as nearly as the contact allows", "InGaP₂ is an ordered crystal, which stands for the alloy with equal parts"], "caution": "Some of these results are doubtful; see the notes after them.", "electron_barrier_eV": 0.47, "hole_barrier_eV": 1.26, "hse06_band_gap_eV": 1.73, "interface_energy_J_per_m2": 0.05, "interface_energy_with_no_reservoir_J_per_m2": 1.01, "values_are": "means over the cells", "cells_without_a_result": 0, "barrier_standard_error_eV": 0.15, "barrier_standard_error_is": "from the difference between a cell's two interfaces", "chemical_potentials_against_the_elements_eV": {"In": -0.35, "Ga": -0.64, "P": -0.35, "Nb": -0.42, "Al": -0.83, "C": -0.83}, "cells": [{"contact_face": "(0001)", "contact_strains_percent": [5.2, 1.3], "area_angstrom2": 80.1, "formula": "C27Al18Ga20In21Nb54P47", "electron_barrier_eV": 0.47, "hole_barrier_eV": 1.26, "interface_energy_J_per_m2": 0.05, "rough_electron_barriers_at_the_semiconductors_upper_and_lower_faces_from_the_field_in_its_middle_eV": [0.32, 0.62], "k_mesh": [6, 2, 1], "largest_force_eV_per_angstrom": 0.072, "relaxation_settled": true, "thickest_mixed_layer_angstrom": 0.0, "contact_atoms": 99, "contact_atoms_over_3.6_angstrom_from_the_semiconductors": 63, "structure_from_the_learned_potential": {"lattice_angstrom": [[4.002, 4.002, 0.0], [-12.006, 8.004, 0.0], [3.016, -5.116, 42.766]], "species": ["Nb", "Nb", "Nb", "Nb", "Nb", "Nb", "Nb", "Nb", "Nb", "C", "C", "C", "C", "C", "C", "C", "C", "C", "Nb", "Nb", "Nb", "Nb", "Nb", "Nb", "Nb", "Nb", "Nb", "P", "P", "P", "P", "P", "P", "In", "In", "In", "In", "In", "P", "P", "P", "P", "P", "Ga", "Ga", "Ga", "Ga", "Ga", "P", "P", "P", "P", "P", "In", "In", "In", "In", "In", "P", "P", "P", "P", "P", "Ga", "Ga", "Ga", "Ga", "Ga", "P", "P", "P", "P", "P", "In", "In", "In", "In", "In", "P", "P", "P", "P", "P", "Ga", "Ga", "Ga", "Ga", "Ga", "P", "P", "P", "P", "P", "In", "In", "In", "In", "In", "P", "P", "P", "P", "P", "Ga", "Ga", "Ga", "Ga", "In", "Ga", "P", "P", "P", "P", "P", "P", "Nb", "Nb", "Nb", "Nb", "Nb", "Nb", "Nb", "Nb", "Nb", "C", "C", "C", "C", "C", "C", "C", "C", "C", "Nb", "Nb", "Nb", "Nb", "Nb", "Nb", "Nb", "Nb", "Nb", "Al", "Al", "Al", "Al", "Al", "Al", "Al", "Al", "Al", "Nb", "Nb", "Nb", "Nb", "Nb", "Nb", "Nb", "Nb", "Nb", "C", "C", "C", "C", "C", "C", "C", "C", "C", "Nb", "Nb", "Nb", "Nb", "Nb", "Nb", "Nb", "Nb", "Nb", "Al", "Al", "Al", "Al", "Al", "Al", "Al", "Al", "Al"], "cartesian_positions_angstrom": [[-1.72, 4.241, -15.813], [1.384, 5.109, -15.805], [-3.902, 6.495, -15.809], [-7.029, 5.604, -15.782], [-4.785, 3.34, -15.785], [-8.366, 10.866, -15.754], [-9.275, 7.763, -15.747], [-6.156, 8.701, -15.739], [0.52, 2.002, -15.721], [-2.557, 7.807, -14.652], [-1.307, 2.471, -14.613], [-5.681, 6.92, -14.592], [-3.476, 4.714, -14.6], [1.832, 3.337, -14.576], [-0.417, 5.546, -14.575], [-11.027, 8.202, -14.551], [-8.806, 5.977, -14.544], [-7.952, 9.095, -14.522], [-5.274, 5.116, -13.477], [-0.883, 0.63, -13.452], [-3.009, 2.884, -13.413], [-4.305, 8.19, -13.374], [-2.198, 6.025, -13.38], [0.015, 3.848, -13.365], [-7.502, 7.354, -13.357], [-9.665, 9.563, -13.327], [-6.6, 10.487, -13.305], [1.344, 5.024, -11.737], [-8.383, 11.133, -11.648], [-9.237, 7.724, -11.572], [-1.814, 4.14, -11.569], [-2.422, 8.056, -11.531], [-5.927, 8.057, -11.499], [-9.974, 9.851, -10.114], [-2.021, 6.112, -9.924], [-6.05, 6.045, -9.896], [-6.054, 9.973, -9.82], [-1.987, 2.285, -9.708], [0.113, 2.002, -8.403], [-4.015, 5.99, -8.365], [-0.061, 6.087, -8.311], [-8.083, 9.949, -8.326], [-8.011, 5.998, -8.304], [-8.002, 7.991, -6.986], [-4.026, 4.045, -6.978], [-4.005, 7.994, -7.034], [-0.0, -0.028, -7.063], [0.037, 4.026, -7.054], [-10.023, 8.0, -5.723], [-2.019, 8.005, -5.705], [-5.99, 7.998, -5.712], [2.016, 4.016, -5.74], [-1.978, 3.999, -5.744], [-6.003, 10.005, -4.164], [-2.001, 6.003, -4.164], [-6.003, 6.003, -4.164], [2.001, 2.001, -4.164], [-2.001, 2.001, -4.164], [-8.004, 6.003, -2.616], [-0.0, 6.003, -2.616], [-4.002, 6.003, -2.616], [-8.004, 10.005, -2.616], [0.0, 2.001, -2.616], [-8.004, 8.004, -1.308], [-4.002, 4.002, -1.308], [-4.002, 8.004, -1.308], [0.0, 0.0, -1.308], [0.0, 4.002, -1.308], [-10.005, 8.004, -0.0], [-2.001, 8.004, -0.0], [-6.003, 8.004, -0.0], [2.001, 4.002, -0.0], [-2.001, 4.002, -0.0], [-6.003, 10.005, 1.549], [-2.001, 6.003, 1.549], [-6.003, 6.003, 1.549], [2.001, 2.001, 1.549], [-2.001, 2.001, 1.549], [-8.004, 6.003, 3.098], [-0.0, 6.003, 3.098], [-4.002, 6.003, 3.098], [-8.004, 10.005, 3.098], [0.0, 2.001, 3.098], [-8.004, 8.004, 4.406], [-4.002, 4.002, 4.406], [-4.002, 8.004, 4.406], [0.0, 0.0, 4.406], [0.0, 4.002, 4.406], [-10.004, 7.98, 5.686], [-1.974, 7.967, 5.718], [-5.993, 8.019, 5.727], [1.985, 3.991, 5.747], [-2.026, 4.019, 5.73], [-5.956, 5.977, 7.22], [-9.928, 9.945, 7.243], [-2.126, 2.028, 7.271], [-6.058, 10.03, 7.275], [-1.98, 6.0, 7.31], [-0.031, 1.865, 8.604], [-7.974, 6.184, 8.68], [-3.971, 6.171, 8.814], [-7.994, 9.96, 8.956], [-0.086, 5.869, 9.003], [-4.083, 8.26, 9.927], [0.062, 3.741, 9.961], [3.748, 4.04, 10.039], [-7.782, 7.963, 10.252], [-3.521, 5.247, 11.128], [-0.513, 6.484, 11.295], [1.865, 3.887, 11.552], [-5.777, 7.602, 11.56], [-6.437, 4.331, 11.586], [-1.44, 3.168, 11.67], [-9.137, 6.753, 11.74], [-10.955, 8.84, 11.772], [-4.487, 8.909, 13.344], [-0.908, 1.328, 13.349], [-5.393, 5.804, 13.374], [-0.025, 4.458, 13.384], [-7.578, 7.972, 13.412], [2.166, 2.241, 13.433], [-3.101, 3.567, 13.458], [-2.238, 6.704, 13.468], [-10.668, 7.161, 13.56], [0.441, 2.689, 14.601], [-7.135, 6.252, 14.598], [-4.022, 7.114, 14.609], [-2.698, 1.798, 14.618], [-1.794, 4.897, 14.631], [-4.919, 4.015, 14.635], [-6.238, 9.317, 14.644], [-9.357, 8.45, 14.668], [3.51, 3.57, 14.674], [-1.337, 3.109, 15.791], [-6.71, 4.468, 15.793], [-5.779, 7.562, 15.802], [-8.039, 9.762, 15.816], [-3.594, 5.333, 15.806], [1.753, 4.039, 15.812], [-0.474, 6.225, 15.818], [-8.897, 6.646, 15.832], [0.841, 0.913, 15.842], [-7.578, 7.984, 18.017], [-4.482, 8.859, 18.017], [2.188, 2.235, 18.016], [-6.713, 11.096, 18.015], [-0.047, 4.428, 18.014], [-0.947, 1.337, 18.02], [-2.274, 6.67, 18.007], [-3.136, 3.546, 18.008], [-5.384, 5.764, 18.01], [-8.92, 6.666, 20.205], [-5.81, 7.552, 20.213], [0.863, 0.892, 20.204], [-8.029, 9.782, 20.208], [-1.362, 3.116, 20.213], [1.75, 4.007, 20.212], [-3.587, 5.335, 20.204], [-0.474, 6.227, 20.202], [-2.697, 8.445, 20.21], [-9.361, 8.45, 21.401], [-6.251, 9.338, 21.405], [0.419, 2.676, 21.406], [3.536, 3.567, 21.403], [-1.804, 4.9, 21.401], [1.306, 5.789, 21.405], [-4.029, 7.111, 21.404], [-4.919, 4.005, 21.401], [-7.142, 6.224, 21.406], [-7.582, 8.001, 22.602], [-4.47, 8.89, 22.597], [2.203, 2.231, 22.592], [-6.69, 11.12, 22.597], [-0.024, 4.459, 22.601], [-0.912, 1.345, 22.602], [-2.248, 6.674, 22.598], [-3.139, 3.567, 22.594], [-5.361, 5.779, 22.603], [-8.903, 6.647, 24.792], [-5.77, 7.564, 24.808], [0.896, 0.927, 24.776], [-8.014, 9.796, 24.777], [-1.366, 3.168, 24.792], [1.772, 4.024, 24.784], [-3.568, 5.351, 24.804], [-0.46, 6.275, 24.8], [-6.696, 4.445, 24.812]]}, "structure_relaxed_in_r2scan": {"lattice_angstrom": [[4.002, 4.002, 0.0], [-12.006, 8.004, 0.0], [2.946, -5.118, 42.725]], "species": ["Nb", "Nb", "Nb", "Nb", "Nb", "Nb", "Nb", "Nb", "Nb", "C", "C", "C", "C", "C", "C", "C", "C", "C", "Nb", "Nb", "Nb", "Nb", "Nb", "Nb", "Nb", "Nb", "Nb", "P", "P", "P", "P", "P", "P", "In", "In", "In", "In", "In", "P", "P", "P", "P", "P", "Ga", "Ga", "Ga", "Ga", "Ga", "P", "P", "P", "P", "P", "In", "In", "In", "In", "In", "P", "P", "P", "P", "P", "Ga", "Ga", "Ga", "Ga", "Ga", "P", "P", "P", "P", "P", "In", "In", "In", "In", "In", "P", "P", "P", "P", "P", "Ga", "Ga", "Ga", "Ga", "Ga", "P", "P", "P", "P", "P", "In", "In", "In", "In", "In", "P", "P", "P", "P", "P", "Ga", "Ga", "Ga", "Ga", "In", "Ga", "P", "P", "P", "P", "P", "P", "Nb", "Nb", "Nb", "Nb", "Nb", "Nb", "Nb", "Nb", "Nb", "C", "C", "C", "C", "C", "C", "C", "C", "C", "Nb", "Nb", "Nb", "Nb", "Nb", "Nb", "Nb", "Nb", "Nb", "Al", "Al", "Al", "Al", "Al", "Al", "Al", "Al", "Al", "Nb", "Nb", "Nb", "Nb", "Nb", "Nb", "Nb", "Nb", "Nb", "C", "C", "C", "C", "C", "C", "C", "C", "C", "Nb", "Nb", "Nb", "Nb", "Nb", "Nb", "Nb", "Nb", "Nb", "Al", "Al", "Al", "Al", "Al", "Al", "Al", "Al", "Al"], "cartesian_positions_angstrom": [[-1.655, 4.244, -15.767], [1.453, 5.102, -15.79], [-3.83, 6.486, -15.785], [-6.97, 5.592, -15.798], [-4.726, 3.321, -15.774], [-8.306, 10.87, -15.738], [-9.204, 7.771, -15.749], [-6.075, 8.694, -15.703], [0.584, 2.006, -15.709], [-2.491, 7.816, -14.626], [-1.245, 2.464, -14.577], [-5.62, 6.875, -14.582], [-3.419, 4.707, -14.58], [1.912, 3.336, -14.544], [-0.319, 5.566, -14.542], [-10.962, 8.206, -14.55], [-8.724, 5.99, -14.528], [-7.88, 9.103, -14.517], [-5.181, 5.127, -13.444], [-0.789, 0.647, -13.41], [-2.946, 2.902, -13.396], [-4.238, 8.193, -13.347], [-2.126, 6.047, -13.32], [0.083, 3.834, -13.334], [-7.429, 7.358, -13.372], [-9.599, 9.563, -13.304], [-6.53, 10.482, -13.3], [1.423, 5.04, -11.705], [-8.299, 11.068, -11.632], [-9.145, 7.699, -11.564], [-1.737, 4.133, -11.535], [-2.418, 8.092, -11.523], [-5.869, 7.995, -11.467], [-10.215, 9.879, -10.312], [-2.044, 6.132, -9.936], [-6.058, 6.006, -9.846], [-6.128, 9.984, -9.855], [-2.061, 2.327, -9.657], [0.06, 1.995, -8.387], [-4.021, 5.979, -8.331], [-0.113, 6.075, -8.263], [-8.201, 9.951, -8.4], [-8.073, 5.998, -8.312], [-8.043, 8.021, -7.023], [-4.046, 4.036, -6.954], [-4.038, 8.001, -7.032], [-0.024, -0.063, -7.086], [0.021, 4.003, -7.038], [-10.048, 7.997, -5.721], [-2.048, 8.01, -5.69], [-6.031, 7.999, -5.713], [2.007, 4.012, -5.726], [-1.997, 3.997, -5.72], [-6.003, 10.005, -4.164], [-2.001, 6.003, -4.164], [-6.003, 6.003, -4.164], [2.001, 2.001, -4.164], [-2.001, 2.001, -4.164], [-8.004, 6.003, -2.616], [0.0, 6.003, -2.616], [-4.002, 6.003, -2.616], [-8.004, 10.005, -2.616], [0.0, 2.001, -2.616], [-8.004, 8.004, -1.308], [-4.002, 4.002, -1.308], [-4.002, 8.004, -1.308], [0.0, 0.0, -1.308], [0.0, 4.002, -1.308], [-10.005, 8.004, 0.0], [-2.001, 8.004, 0.0], [-6.003, 8.004, 0.0], [2.001, 4.002, 0.0], [-2.001, 4.002, 0.0], [-6.003, 10.005, 1.549], [-2.001, 6.003, 1.549], [-6.003, 6.003, 1.549], [2.001, 2.001, 1.549], [-2.001, 2.001, 1.549], [-8.004, 6.003, 3.098], [0.0, 6.003, 3.098], [-4.002, 6.003, 3.098], [-8.004, 10.005, 3.098], [0.0, 2.001, 3.098], [-8.004, 8.004, 4.406], [-4.002, 4.002, 4.406], [-4.002, 8.004, 4.406], [0.0, 0.0, 4.406], [0.0, 4.002, 4.406], [-10.005, 7.991, 5.682], [-1.975, 7.973, 5.718], [-5.99, 8.012, 5.723], [1.99, 4.01, 5.742], [-2.023, 4.028, 5.728], [-5.951, 5.975, 7.239], [-9.918, 9.961, 7.24], [-2.112, 2.042, 7.285], [-6.036, 10.031, 7.264], [-1.953, 6.005, 7.33], [-0.01, 1.9, 8.616], [-7.97, 6.214, 8.69], [-3.956, 6.178, 8.822], [-7.982, 9.968, 8.938], [-0.059, 5.893, 9.023], [-4.112, 8.275, 9.933], [0.073, 3.77, 10.008], [3.777, 4.046, 10.028], [-7.808, 8.009, 10.294], [-3.54, 5.247, 11.127], [-0.523, 6.517, 11.319], [1.92, 3.859, 11.546], [-5.789, 7.586, 11.552], [-6.478, 4.348, 11.598], [-1.441, 3.164, 11.663], [-9.133, 6.73, 11.732], [-10.987, 8.84, 11.788], [-4.491, 8.902, 13.321], [-0.927, 1.346, 13.336], [-5.427, 5.803, 13.356], [-0.036, 4.428, 13.354], [-7.598, 7.986, 13.413], [2.188, 2.218, 13.445], [-3.137, 3.568, 13.428], [-2.274, 6.68, 13.451], [-10.722, 7.115, 13.535], [0.425, 2.672, 14.576], [-7.151, 6.249, 14.576], [-4.027, 7.099, 14.602], [-2.724, 1.805, 14.6], [-1.81, 4.908, 14.61], [-4.924, 4.004, 14.61], [-6.24, 9.317, 14.657], [-9.376, 8.424, 14.661], [3.501, 3.571, 14.676], [-1.363, 3.121, 15.774], [-6.712, 4.465, 15.783], [-5.786, 7.544, 15.799], [-8.047, 9.758, 15.83], [-3.615, 5.33, 15.796], [1.725, 4.037, 15.792], [-0.491, 6.218, 15.794], [-8.896, 6.642, 15.816], [0.831, 0.92, 15.824], [-7.585, 7.953, 18.004], [-4.486, 8.841, 18.007], [2.155, 2.236, 18.0], [-6.718, 11.095, 17.997], [-0.068, 4.411, 17.994], [-0.97, 1.34, 18.003], [-2.289, 6.667, 17.984], [-3.156, 3.527, 17.986], [-5.415, 5.75, 17.996], [-8.915, 6.67, 20.17], [-5.805, 7.556, 20.182], [0.865, 0.899, 20.165], [-8.024, 9.786, 20.163], [-1.361, 3.123, 20.182], [1.75, 4.012, 20.179], [-3.583, 5.344, 20.169], [-0.474, 6.233, 20.171], [-2.694, 8.45, 20.185], [-9.362, 8.45, 21.379], [-6.257, 9.333, 21.385], [0.417, 2.674, 21.388], [3.531, 3.563, 21.378], [-1.804, 4.9, 21.389], [1.3, 5.783, 21.388], [-4.032, 7.105, 21.394], [-4.924, 4.005, 21.388], [-7.143, 6.222, 21.394], [-7.591, 7.992, 22.606], [-4.483, 8.882, 22.599], [2.196, 2.22, 22.59], [-6.702, 11.111, 22.584], [-0.034, 4.451, 22.613], [-0.921, 1.337, 22.597], [-2.261, 6.666, 22.61], [-3.146, 3.561, 22.586], [-5.37, 5.769, 22.611], [-8.926, 6.67, 24.778], [-5.766, 7.584, 24.791], [0.91, 0.91, 24.755], [-7.994, 9.811, 24.76], [-1.381, 3.16, 24.771], [1.81, 4.032, 24.771], [-3.557, 5.335, 24.782], [-0.434, 6.3, 24.776], [-6.698, 4.468, 24.796]]}}], "notes_on_the_results": {"notes": ["in cell 1 the two interfaces together are rich in the semiconductor's anions, as the search could choose among a face's endings and add atoms; a real contact with fewer to draw on could have another barrier", "the search could add or remove atoms at the chemical potentials given, as if from a reservoir, and the interface energy includes what that gained; had the two crystals been their only source, with pure elements left over or the alloy's proportions shifted, the same cells would give 1.01 J/m², or less if those elements reacted in turn", "along (001) this ordered alloy is a stack of pure planes, and the search tried only three of each face's four endings, so which parent compound's layer meets the contact, and a surplus of up to a plane, may come from that limit or from only a slight preference"]}, "run_times": ["structure search with the learned potential PET-MAD, 2 runs (187 to 284 atoms): 1,126 to 1,361 s each on 16 vCPUs (AMD EPYC).", "r²SCAN relaxation of a contact's cell in our DFT code (187 atoms): 373 s on 16 vCPUs (Intel Xeon).", "r²SCAN single point of a contact's cell in our DFT code (187 atoms): 161 s on 32 vCPUs (Intel Xeon).", "r²SCAN single point of the bulk semiconductor in our DFT code (4 atoms): 4 s on 16 vCPUs (AMD EPYC).", "r²SCAN single points of the bulk references in our DFT code, 7 runs (1 to 8 atoms): 4 to 11 s each on 8 vCPUs (AMD EPYC, Intel Xeon).", "r²SCAN single points of the bulk references in our DFT code (1 atoms): 5 s on 16 vCPUs (AMD EPYC)."]}